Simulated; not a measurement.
{"what": "The least recoil energy that knocks F off a surface, as in sputtering and in the ion step of plasma atomic layer etching", "surface": "fluorinated monoclinic HfO₂(-111), with 18.3 F per nm²", "kick": "It's given to the F atom, 50° from the outward normal, towards one azimuth that was drawn at random from those with no atom straight ahead.", "series": "Other records change the material, its ending, the modifier, its coverage, the kicked atoms or the angle.", "method": "Born–Oppenheimer molecular dynamics in plane-wave PAW DFT, with r²SCAN in VASP, a cutoff of 400 eV and no dipole correction. It has Γ alone, Gaussian smearing of 0.08 eV, whose free energy it follows, and the PAW files F, Hf_pv and O.", "search": "The kicked atoms are given one common velocity, and the rest start still, at 0 K. Velocity Verlet moves them on VASP's forces, with no thermostat and a time step that keeps each move under about 0.1 Å. As bonds stretch, the electrons are solved again from spin-polarised starts, and a lower state is taken. A trial near the threshold then goes back to about where that state became the lower. The energy that it still gains is added to the outward motion of the kicked atoms and their ligands. A trial ends once the leading atom has turned back, or has come clear, with whatever it carries, by 2.5 Å more than the covalent radii's sum and at least 4 Å, or by 0.8 Å less once it's over the whole slab and pulled by under 0.2 eV/Å. One that does neither in 1.6 ps or 700 steps, or that nears the slab's next image, counts as not leaving. One that is clear counts as leaving if it has energy to spare. That is its kinetic energy along the normal, less the binding that remains and the numerical drift of the total energy, of which a hot molecule, or one with atoms that weren't kicked, is charged only its rise's share. The binding comes from the slab and the fragment calculated apart, each neutral and as it stands. Kicks are tried until one that takes it off and one that doesn't lie within 6%. That assumes that a stronger kick never does less, which can fail where the atom runs into others or can take them with it. Where that seemed likely, a weaker kick was tried too.", "limits": "This is one site and one direction, and counts only the first flight. What leaves is taken to be neutral, and the electrons stay in their lowest state that was found. Their total spin is free to change, which a real flight may be too quick for, and would then cost more. There are no vibrations, which would spread the threshold, and no spin–orbit coupling, which would lower it for a heavy open-shell atom. It isn't the ion energy at which sputtering begins, since an ion passes on only part of its energy, and that has to be turned outwards.", "check_against_measurements": "Three thresholds in r²SCAN were checked against electron-beam damage. A threshold's largest part is the energy to free an atom, which was checked by 24 elements' cohesive energies, without zero-point or spin–orbit terms. In r²SCAN those are a mean of 0.36 eV (6%) off, and the differences between elements 0.51 eV (25%), of which 94% have the right sign. The three thresholds meet the marks that were set beforehand, and those differences miss theirs, of 20%. Neither check has a surface of this sort, so it's unchecked.", "slab": "Hf₃₆F₄₈O₄₈, over 131 Å². The slab was cut from the bulk crystal, with 3 trilayers, of which the lowest is held. Some of the top layer's O were each exchanged for two F, at places that were sought with the learned potential PET-MAD and ranked in r²SCAN+rVV10. That layer is an oxyfluoride, with about a quarter of the F below the surface. Its back has the same ending, which is held too. A search found a rearranged form of the unmodified surface that r²SCAN+rVV10 puts 1.99 eV a cell lower, which wasn't used. Its lattice is r²SCAN+rVV10's, from our DFT code. Its free atoms were relaxed in r²SCAN in VASP, to a largest force of 0.04 eV/Å.", "threshold_in_r²SCAN": {"eV": 10.7, "between_eV": [10.56, 11.14], "found": "where the spare energy vanishes, by interpolation", "the_F_leaves_just_above_it_as": "F", "ratio_to_the_frozen_removal_energy": 1.49, "note": "After a kick of 10.56 eV, F comes clear, but too slowly along the normal to get away. It then still has 2.8 eV of sideways motion, and wasn't followed further, so it might bounce off, and a kick under this threshold remove it in the end."}, "the_kicked_atoms": {"about": "In r²SCAN, before the kick. Bonds are judged by distance, up to 1.25 times the covalent radii's sum, but none is counted between a compound's cations, and only one for an H on a non-metal. Bader's charges scatter by about 0.1 e between like atoms.", "kicked_mass_Da": 19.0, "depth_of_the_F_under_the_highest_atom_Å": 0.0, "bonds_to_the_rest_Å": {"F–Hf": [1.88]}, "Bader_charges_e": {"the_kicked_F": -0.64, "mean_of_the_atoms_that_hold_it": {"Hf": 2.73}}, "the_slab's_gap_on_these_k_points_eV": 5.45}, "frozen_removal_energy": {"about": "The energy to take the kicked atoms far away with every atom frozen, theirs and the slab's, as single points on the r²SCAN structure. The slab and the free atoms are each neutral, and each the lowest that a few starting spins led to. The other methods start from r²SCAN's electronic states, and only rVV10 has long-range dispersion. Nothing relaxes, so it's more than a desorption energy.", "eV": {"r²SCAN": 7.15, "r²SCAN+rVV10": 7.22, "PBEsol": 7.45, "RPBE": 6.79, "HSE06": 6.9}, "the_methods": "agree that it costs energy", "spread_eV": 0.66, "spread_%_of_r²SCAN's": 9.3, "moments_in_r²SCAN_μB": {"free F": 1, "the slab that is left": 1.0}}, "trials_in_r²SCAN": [{"kick_eV": 10.56, "outcome": "F comes clear, but would fall back", "after_fs": 61, "steps_calculated": 54, "highest_rise_Å": 2.5, "kinetic_energy_along_the_normal_eV": 1.01, "binding_that_remains_eV": 1.02, "spare_eV": -0.05, "gained_by_changes_of_spin_state_eV": 0.03, "drift_of_the_total_energy_%_of_the_kick": 0.3}, {"kick_eV": 11.14, "outcome": "F leaves", "after_fs": 58, "steps_calculated": 54, "highest_rise_Å": 2.53, "kinetic_energy_along_the_normal_eV": 1.2, "binding_that_remains_eV": 1.02, "spare_eV": 0.2, "gained_by_changes_of_spin_state_eV": 0.04, "drift_of_the_total_energy_%_of_the_kick": -0.2}, {"kick_eV": 13.14, "outcome": "F leaves", "after_fs": 47, "steps_calculated": 54, "highest_rise_Å": 2.52, "kinetic_energy_along_the_normal_eV": 2.01, "binding_that_remains_eV": 1.07, "spare_eV": 0.89, "gained_by_changes_of_spin_state_eV": 0.03, "drift_of_the_total_energy_%_of_the_kick": 0.3}, {"kick_eV": 16.05, "outcome": "F leaves", "after_fs": 40, "steps_calculated": 47, "highest_rise_Å": 2.53, "kinetic_energy_along_the_normal_eV": 3.19, "binding_that_remains_eV": 1.11, "spare_eV": 2.04, "gained_by_changes_of_spin_state_eV": 0.01, "drift_of_the_total_energy_%_of_the_kick": 0.3}], "the_slowest_flight_that_left": {"about": "In r²SCAN, after the kick of 11.14 eV. The rise, the kinetic energy and the pull are along the normal, for the centre of mass of the kicked atoms with any ligands that hung on them, less any that have broken away. Their moment is that within the PAW spheres, which hold only part of it.", "columns": ["fs", "rise_Å", "kinetic_energy_eV", "the_cell's_potential_energy_eV", "pull_back_eV_per_Å", "moment_μB"], "rows": [[7.96, 0.5, 3.12, 2.47, 3.23, 0.0], [18.35, 1.02, 1.97, 4.8, 1.38, 0.0], [30.29, 1.52, 1.53, 5.92, 0.62, 0.0], [43.11, 2.01, 1.35, 6.27, 0.39, 0.36], [57.76, 2.53, 1.2, 6.49, 0.14, 0.44]], "hardest_pull_eV_per_Å": 3.62, "at_a_rise_of_Å": 0.34, "as_F_comes_clear": {"angle_from_the_normal_deg": 58, "kinetic_energy_of_its_sideways_motion_eV": 3.17, "kinetic_energy_of_the_slab_eV": 0.27, "largest_move_of_an_atom_of_the_slab_Å": 0.28}}, "least_energy_of_a_particle_that_could_give_the_kick": {"about": "By the kinematics of one elastic head-on collision, from the r²SCAN threshold. They hold only for one direct hit from behind the atom, as by an electron that has crossed a thin foil, and aren't thresholds for a plasma's ions.", "an_ion_eV": {"He": 18.6, "Ne": 10.7, "Ar": 12.2, "Kr": 17.7, "Xe": 24.2}, "an_electron_keV": 85.3}, "tests_of_the_method": {"The frozen removal energy in r²SCAN on a shifted 2×2 mesh": {"eV": 7.16, "difference_eV": 0.0, "difference_%": 0.0}}, "structure": {"about": "In Å, with atoms counted from 0.", "cell": [[11.87, 0.0, 0.0], [-4.945, 11.033, 0.0], [0.0, 0.0, 24.8]], "symbols": ["F", "F", "F", "F", "F", "F", "F", "F", "F", "F", "F", "F", "F", "F", "F", "F", "F", "F", "Hf", "Hf", "Hf", "O", "O", "O", "Hf", "Hf", "Hf", "Hf", "Hf", "Hf", "F", "F", "F", "Hf", "Hf", "Hf", "F", "F", "F", "O", "O", "O", "O", "O", "O", "O", "O", "O", "O", "O", "O", "O", "O", "O", "O", "O", "O", "Hf", "Hf", "Hf", "O", "O", "O", "Hf", "Hf", "Hf", "Hf", "Hf", "Hf", "O", "O", "O", "Hf", "Hf", "Hf", "O", "O", "O", "O", "O", "O", "O", "O", "O", "O", "O", "O", "O", "O", "O", "O", "O", "O", "F", "F", "F", "Hf", "Hf", "Hf", "F", "F", "F", "Hf", "Hf", "Hf", "Hf", "Hf", "Hf", "O", "O", "O", "Hf", "Hf", "Hf", "F", "F", "F", "F", "F", "F", "F", "F", "F", "F", "F", "F", "F", "F", "F", "F", "F", "F"], "positions": [[-1.868, 9.308, 2.0], [3.736, 5.632, 2.0], [9.338, 1.95, 2.002], [0.893, 5.012, 2.549], [6.496, 1.331, 2.55], [7.156, 8.689, 2.55], [2.478, 2.904, 2.79], [3.136, 10.257, 2.793], [8.741, 6.584, 2.793], [-0.059, 2.375, 2.91], [6.208, 6.051, 2.912], [0.603, 9.726, 2.913], [7.902, 3.656, 3.112], [2.297, 7.333, 3.113], [-3.308, 11.009, 3.113], [10.588, 0.273, 3.436], [4.982, 3.952, 3.436], [-0.624, 7.63, 3.437], [-1.566, 9.832, 3.786], [9.644, 2.478, 3.787], [4.039, 6.155, 3.787], [4.238, 0.622, 3.831], [-1.368, 4.301, 3.831], [4.898, 7.978, 3.832], [0.721, 3.875, 4.045], [6.986, 7.552, 4.046], [6.326, 0.195, 4.047], [3.796, 2.488, 4.232], [4.457, 9.844, 4.234], [-1.809, 6.166, 4.234], [2.743, 4.551, 4.499], [8.348, 0.873, 4.5], [-2.862, 8.229, 4.502], [1.144, 7.705, 4.713], [6.749, 4.027, 4.713], [0.484, 0.349, 4.714], [1.806, 2.053, 4.871], [8.072, 5.729, 4.874], [2.467, 9.407, 4.875], [5.873, 2.157, 4.941], [0.267, 5.835, 4.941], [6.533, 9.512, 4.942], [-0.677, 2.062, 5.205], [5.588, 5.74, 5.205], [-0.017, 9.419, 5.206], [8.494, 3.226, 5.455], [2.889, 6.904, 5.455], [-2.716, 10.583, 5.456], [4.469, 10.261, 6.17], [3.808, 2.905, 6.169], [-1.797, 6.584, 6.17], [6.596, 0.2, 6.484], [0.991, 3.877, 6.484], [7.257, 7.554, 6.485], [0.873, 7.608, 6.806], [0.213, 0.253, 6.807], [6.478, 3.93, 6.806], [5.502, 1.972, 7.085], [6.162, 9.327, 7.086], [-0.103, 5.65, 7.085], [4.214, 0.418, 7.277], [4.874, 7.773, 7.277], [-1.392, 4.096, 7.277], [0.363, 9.666, 7.291], [5.968, 5.988, 7.291], [-0.297, 2.311, 7.291], [-2.677, 10.824, 7.507], [2.928, 7.146, 7.507], [8.533, 3.468, 7.507], [-1.582, 9.04, 7.524], [9.629, 1.684, 7.524], [4.023, 5.362, 7.523], [8.345, 0.133, 7.71], [2.74, 3.81, 7.71], [-2.865, 7.488, 7.71], [2.419, 9.207, 7.982], [1.759, 1.852, 7.982], [8.024, 5.529, 7.982], [7.246, 1.907, 8.312], [-3.964, 9.262, 8.313], [1.641, 5.584, 8.313], [4.438, 2.87, 8.631], [5.097, 10.225, 8.632], [-1.168, 6.548, 8.632], [0.395, 9.901, 9.341], [-0.265, 2.545, 9.34], [6.0, 6.222, 9.34], [2.647, 0.048, 9.597], [8.912, 3.725, 9.597], [3.307, 7.403, 9.597], [3.025, 10.978, 9.847], [2.365, 3.623, 9.846], [-3.241, 7.301, 9.846], [0.177, 0.048, 9.953], [6.442, 3.725, 9.953], [0.837, 7.403, 9.952], [2.148, 9.115, 10.067], [7.753, 5.437, 10.066], [1.488, 1.76, 10.067], [5.505, 1.213, 10.33], [6.165, 8.568, 10.329], [-0.101, 4.891, 10.329], [4.446, 3.282, 10.566], [5.106, 10.638, 10.567], [-1.159, 6.96, 10.567], [-3.688, 9.247, 10.772], [7.522, 1.892, 10.773], [1.917, 5.57, 10.771], [9.608, 1.47, 10.954], [4.003, 5.148, 10.953], [-1.603, 8.826, 10.953], [-1.416, 3.291, 11.014], [4.85, 6.969, 11.014], [-0.756, 10.647, 11.014], [3.248, 1.825, 11.345], [-2.357, 5.503, 11.345], [3.908, 9.18, 11.345], [1.006, 9.496, 11.666], [0.347, 2.141, 11.666], [6.611, 5.818, 11.666], [-2.889, 10.723, 11.902], [8.322, 3.368, 11.902], [2.716, 7.045, 11.901], [5.754, 2.876, 12.011], [6.415, 10.23, 12.011], [0.149, 6.554, 12.01], [7.364, 0.771, 12.271], [8.024, 8.124, 12.269], [1.759, 4.448, 12.268], [5.161, 7.492, 12.792], [-1.102, 3.815, 12.791], [4.501, 0.137, 12.792]], "held_atoms": [0, 1, 2, 3, 4, 5, 6, 7, 8, 9, 10, 11, 12, 13, 14, 15, 16, 17, 18, 19, 20, 21, 22, 23, 24, 25, 26, 27, 28, 29, 30, 31, 32, 33, 34, 35, 36, 37, 38, 39, 40, 41, 42, 43, 44, 45, 46, 47], "kicked_atoms": [129], "direction_of_the_kick": [0.404, 0.651, 0.643], "moves_of_over_0.2_Å_by_the_end_of_the_trial_at_11.14_eV": {"F 119": [-0.1, 0.22, 0.14], "F 122": [0.21, -0.05, 0.12], "F 129": [1.88, 3.17, 2.53]}}, "run_times": ["r²SCAN relaxation in VASP (132 atoms): 915 s on 32 vCPUs (AMD EPYC).", "single point in VASP (r²SCAN), 8 runs (131 to 132 atoms): 212 to 1,771 s each on 32 vCPUs (AMD EPYC, Intel Xeon).", "single points of a free atom or molecule in VASP, in several spin states (r²SCAN) (1 atoms): 45 s on 16 vCPUs (AMD EPYC).", "a leg of a r²SCAN trajectory in VASP, 15 runs (132 atoms): 1,756 to 8,820 s each on 32 vCPUs (AMD EPYC, Intel Xeon).", "single points in VASP (r²SCAN, r²SCAN+rVV10, PBEsol, RPBE), 2 runs (131 to 132 atoms): 436 to 1,367 s each on 32 vCPUs (AMD EPYC).", "single points of a free atom or molecule in VASP, in several spin states (r²SCAN, r²SCAN+rVV10, PBEsol, RPBE) (1 atoms): 59 s on 16 vCPUs (AMD EPYC).", "r²SCAN single point in VASP, with Bader's charges by critic2 (132 atoms): 245 s on 32 vCPUs (AMD EPYC).", "single points in VASP (r²SCAN, HSE06), 2 runs (131 to 132 atoms): 1,082 to 4,137 s each on 32 vCPUs (AMD EPYC, Intel Xeon).", "single points of a free atom or molecule in VASP, in several spin states (r²SCAN, HSE06) (1 atoms): 47 s on 16 vCPUs (AMD EPYC)."]}